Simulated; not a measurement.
{"formula": "C10H11NO3S", "space_group": "P-1", "property": "band gap", "method": {"name": "HSE06, without phonons or spin–orbit coupling, but for the values that name the coupling", "program": "dft", "known_error": ""}, "notes": ["HSE06's band edges were sought on its k-mesh, at points where the ground state's bands lie at or near their edges, and where its own levels pointed to a narrower gap. So a place that symmetry doesn't fix is usually taken from those bands, and is only rough.", "Coordinates of k are in the reciprocal axes of the conventional cell."], "values": {"band_gap_eV": 3.46, "gap_type": "indirect", "valence_top_at": "Γ", "conduction_bottom_at": "zone-boundary point k = (0.5, 0, 0)", "least_direct_gap_eV": 3.54, "least_direct_gap_at": "near k = (0.4, 0.02, −0.01)", "band_gap_with_spin_orbit_eV": 3.46}, "structure": {"cell": {"a": 6.808, "b": 7.927, "c": 9.454, "alpha": 100.39, "beta": 94.48, "gamma": 104.95}, "sites": [["C", "2i", -0.0003, 0.0485, 0.1924], ["C", "2i", 0.1997, 0.4384, 0.8352], ["C", "2i", 0.2173, 0.9427, 0.8465], ["C", "2i", 0.2253, 0.3863, 0.6762], ["C", "2i", 0.2484, 0.5231, 0.5887], ["C", "2i", 0.253, 0.7025, 0.6448], ["C", "2i", 0.2657, 0.4704, 0.4419], ["C", "2i", 0.2688, 0.821, 0.5502], ["C", "2i", 0.2833, 0.5882, 0.3497], ["C", "2i", 0.2836, 0.7636, 0.405], ["H", "2i", 0.0147, 0.9181, 0.142], ["H", "2i", 0.0385, 0.0662, 0.3093], ["H", "2i", 0.0372, 0.4206, 0.8463], ["H", "2i", 0.1096, 0.1504, 0.1531], ["H", "2i", 0.2567, 0.9714, 0.9637], ["H", "2i", 0.2623, 0.3582, 0.8993], ["H", "2i", 0.2669, 0.3335, 0.4037], ["H", "2i", 0.2682, 0.9578, 0.5885], ["H", "2i", 0.3298, 0.0406, 0.805], ["H", "2i", 0.297, 0.8581, 0.334], ["H", "2i", 0.2999, 0.546, 0.237], ["O", "2i", 0.2212, 0.232, 0.6276], ["O", "2i", 0.2647, 0.7207, 0.048], ["O", "2i", 0.453, 0.3168, 0.0926], ["N", "2i", 0.2382, 0.7621, 0.7919], ["S", "2i", 0.3304, 0.6625, 0.9108]], "relaxed_in": "r²SCAN+rVV10", "starting_structure": "a measured one from the Crystallography Open Database"}, "ground_state": {"method": "r²SCAN+rVV10", "program": "dft", "energy_above_hull_meV_per_atom": 226, "band_gap_eV": 2.68, "magnetic_order": "none"}, "notes_on_the_results": {"notes": ["Spin–orbit coupling doesn't change the gap in r²SCAN on this structure, and so is taken not to change HSE06's.", "The remaining notes are on the crystal's structure and ground state.", "Its volume ends 7% smaller than in the measured structure from which it began. The calculation leaves out thermal and zero-point expansion."]}, "run_times": {"this_property": ["HSE06 single point with band energies (52 atoms, 24 k-points, bands at 5 k-points): 30 s on 32 vCPUs (AMD EPYC).", "r²SCAN single point, 2 runs (52 atoms): 8 s (24 k-points) and 15 s (80 k-points) on 16 vCPUs (AMD EPYC).", "r²SCAN single point with band energies, 3 runs (52 atoms, 24 k-points): from 11 s (bands at 45 k-points) to 27 s (bands at 107 k-points) on 16 vCPUs (AMD EPYC), summing to 50 s.", "r²SCAN+SOC single point with band energies (52 atoms, 24 k-points, with a search for the band edges over many further k-points): 21 s on 16 vCPUs (AMD EPYC).", "Together these used 41 vCPU-minutes.", "Of these, the runs added for a study of the band edges with spin–orbit coupling (methods run: r²SCAN, r²SCAN+SOC) used 25 vCPU-minutes.", "A calculation may also rest on runs that weren't added for it."]}}